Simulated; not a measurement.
{"formula": "Co3Sn2S2", "space_group": "R-3m", "property": "shifts of the vibrations at Γ with pressure", "method": {"name": "harmonic modes at Γ, from force constants by displacements in r²SCAN, in cells with 2% less and more volume, with the shape and atoms relaxed, in the same magnetic order", "program": "The DFT code, with our own scripts for the modes and their slopes", "known_error": "In our only test on a metal, Sb, the slope was nearly twice the measured one, while in 14 insulators without moments, half of 62 measured slopes, all under 10 cm⁻¹ per GPa, were met within 0.4."}, "notes": ["A Grüneisen parameter is −d ln ν/d ln V, and a slope is that times the frequency over the bulk modulus, both at zero pressure and 0 K.", "In our tests, two codes' Grüneisen parameters differed by up to 0.15 for lines above 170 cm⁻¹, and mostly by up to 0.4 for those from 90 to 150, and none under 90 was compared. For a line near 90 cm⁻¹ that pressure softens fast, they were −5.9 and −4.4.", "In our tests on 20 non-magnetic metals in r²SCAN, 1.5 times the k-points along each axis changed the highest line's Grüneisen parameter by 3% or less in 18, and by 10 and 14% in the other two.", "The k-points can move a metal's low modes far: in our tests a denser mesh raised one by half in one metal, and made a large imaginary one real in another.", "The values leave out spin–orbit coupling.", "The remaining notes are on the crystal's structure and ground state.", "r²SCAN can give a metal moments that are too large, or that the real one lacks, and can choose the wrong order.", "r²SCAN puts the magnetic metals Cr, Fe and Co too low in energy beside many of their compounds, so this crystal's energy above the hull may be too high."], "caution": "Some of these results are doubtful; see the notes after them.", "structure": {"cell": {"a": 5.362, "c": 13.012}, "sites": [["Co", "9d", 0.5, 0, 0.5], ["Sn", "3a", 0, 0, 0], ["Sn", "3b", 0, 0, 0.5], ["S", "6c", 0, 0, 0.2805]], "relaxed_in": "r²SCAN", "starting_structure": "a measured one from the Crystallography Open Database"}, "values": {"highest_mode_slope_cm-1_per_GPa": 4.1, "highest_mode_gruneisen_parameter": 1.09, "least_gruneisen_parameter_of_modes_from_50_cm-1": 0.6, "modes": [{"frequency_cm-1": 85, "symmetry": "A2u", "allowed_in": "infrared", "gruneisen_parameter": 2.9, "slope_cm-1_per_GPa": 2.2, "kinetic_energy_and_motion": "Sn 86%"}, {"frequency_cm-1": 109, "symmetry": "Eu", "allowed_in": "infrared", "gruneisen_parameter": 1.7, "slope_cm-1_per_GPa": 1.7, "kinetic_energy_and_motion": "Sn 89%"}, {"frequency_cm-1": 120, "symmetry": "A1u", "allowed_in": "neither Raman nor infrared", "gruneisen_parameter": 3.6, "slope_cm-1_per_GPa": 3.9, "kinetic_energy_and_motion": "Co 100%"}, {"frequency_cm-1": 157, "symmetry": "Eu", "allowed_in": "infrared", "gruneisen_parameter": 2.3, "slope_cm-1_per_GPa": 3.2, "kinetic_energy_and_motion": "Sn 51%, Co 42%"}, {"frequency_cm-1": 164, "symmetry": "Eu", "allowed_in": "infrared", "gruneisen_parameter": 1.0, "slope_cm-1_per_GPa": 1.5, "kinetic_energy_and_motion": "Co 75%, S 20%"}, {"frequency_cm-1": 178, "symmetry": "A2u", "allowed_in": "infrared", "gruneisen_parameter": 2.2, "slope_cm-1_per_GPa": 3.5, "kinetic_energy_and_motion": "Sn 61%, Co 26%"}, {"frequency_cm-1": 248, "symmetry": "Eu", "allowed_in": "infrared", "gruneisen_parameter": 1.8, "slope_cm-1_per_GPa": 4.0, "kinetic_energy_and_motion": "Co 86%"}, {"frequency_cm-1": 269, "symmetry": "A2u", "allowed_in": "infrared", "gruneisen_parameter": 1.77, "slope_cm-1_per_GPa": 4.2, "kinetic_energy_and_motion": "Co 80%, S 17%"}, {"frequency_cm-1": 320, "symmetry": "Eg", "allowed_in": "Raman", "gruneisen_parameter": 0.6, "slope_cm-1_per_GPa": 1.7, "kinetic_energy_and_motion": "S 100%; stretches Co–S"}, {"frequency_cm-1": 391, "symmetry": "Eu", "allowed_in": "infrared", "gruneisen_parameter": 0.69, "slope_cm-1_per_GPa": 2.4, "kinetic_energy_and_motion": "S 50%, Co 50%; stretches Co–S"}, {"frequency_cm-1": 414, "symmetry": "A1g", "allowed_in": "Raman", "gruneisen_parameter": 0.82, "slope_cm-1_per_GPa": 3.0, "kinetic_energy_and_motion": "S 100%; stretches Co–S"}, {"frequency_cm-1": 419, "symmetry": "A2u", "allowed_in": "infrared", "gruneisen_parameter": 1.09, "slope_cm-1_per_GPa": 4.1, "kinetic_energy_and_motion": "S 55%, Co 45%; stretches Co–S"}], "bulk_modulus_GPa": 112, "percent_change_of_axes_for_1_percent_of_volume": {"a": 0.35, "c": 0.29}}, "ground_state": {"method": "r²SCAN", "program": "dft", "energy_above_hull_meV_per_atom": 20, "magnetic_order": "ferromagnetic", "kind_of_order_is_decided_in_this_method": false}, "notes_on_the_results": {"notes": ["If it's really a metal, free electrons largely hide the infrared lines.", "A separate calculation of its harmonic spectrum, by frozen waves, found no imaginary mode at its own wavevectors.", "The remaining notes are on the crystal's structure and ground state.", "The magnetic order is undecided, since the lowest states are too close to rank with confidence."]}, "run_times": {"this_property": ["r²SCAN relaxation in a fixed cell, 5 runs (7 atoms, 1,024 k-points, spin-polarised): from 9 s (1 step) to 18 s (3 steps) on 16 vCPUs (AMD EPYC), summing to 66 s.", "r²SCAN finite-difference Γ-point phonons with their ground state, 3 runs (7 atoms, 1,024 k-points, spin-polarised): 6.9 to 9.4 min each on 16 vCPUs (Intel Xeon), summing to 25 min.", "Together these used 6.9 vCPU-hours."]}}